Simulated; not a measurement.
{"formula": "BaPdPtBi2", "space_group": "P2_1/m", "property": "plasma frequency and Fermi velocity", "method": {"name": "r²SCAN+rVV10", "program": "The DFT code and BoltzTraP2 26.3.1", "known_error": "In our tests on 28 metals, its plasma frequencies missed the measured ones by 13% in the median and were mostly too high, most of all in the magnets Fe and FeSn, at 1.7 and 2.6 times the measured."}, "notes": ["BoltzTraP2 interpolated the bands from 4550 irreducible k-points. The sums over the Fermi surface are at 300 K, without spin–orbit coupling. The plasma frequency is Drude's, unscreened. All electrons are taken to have one mean free path λ, which isn't calculated. Correlations that make electrons heavier are left out."], "values": {"plasma_frequency_eV": 3.86, "rms_fermi_velocity_1e5_m_per_s": 5.67, "resistivity_times_mean_free_path_1e-16_ohm_m2": 19.7, "lowest_plasma_frequency_eV": 2.31, "highest_plasma_frequency_eV": 4.46, "resistivity_times_mean_free_path_along_best_axis_1e-16_ohm_m2": 15.2, "resistivity_times_mean_free_path_along_worst_axis_1e-16_ohm_m2": 48.8}, "structure": {"cell": {"a": 5.007, "b": 4.834, "c": 10.748, "beta": 92.08}, "sites": [["Ba", "2e", 0.2382, 0.25, 0.2421], ["Pd", "2e", 0.2564, 0.25, 0.6256], ["Pt", "2e", 0.8225, 0.25, 0.0015], ["Bi", "2e", 0.3057, 0.25, 0.8841], ["Bi", "2e", 0.7498, 0.25, 0.503]], "relaxed_in": "r²SCAN+rVV10", "starting_structure": "a calculated one, made by putting other elements into a structure from the Materials Project or the Crystallography Open Database and relaxing it with the learned potential PET-OMat"}, "ground_state": {"method": "r²SCAN+rVV10", "program": "dft", "energy_above_hull_meV_per_atom": 23, "magnetic_order": "none"}, "notes_on_the_results": {"notes": ["The plasma frequency is 4.46 eV along b, 4.40 at 3° from the normal to the bc plane and 2.31 at 3° from c, with a root mean square of 3.86. On their own k-mesh, these sums have 0.46 states per eV and atom at the Fermi level.", "The resistivity times λ is 48.8 × 10⁻¹⁶ Ω m² at 3° from c and 15.2 across that direction, with a harmonic mean of 19.7.", "The remaining notes are on the crystal's structure and ground state.", "The crystal lies 23 meV per atom above another structure of this formula, one from OQMD in space group P2_1/m too but with its atoms arranged differently."]}, "run_times": {"this_property": ["r²SCAN+rVV10 single point with band energies, 13 runs (10 atoms, 168 k-points): from 10 s (bands at 86 k-points) to 39 s (bands at 320 k-points) on 16 vCPUs (AMD EPYC), summing to 6.4 min.", "BoltzTraP2, band interpolation and Boltzmann transport, 4 runs (10 atoms): from 3 s (5 bands, 86 irreducible k-points) to 11 s (6 bands, 1,580 irreducible k-points) on 4 vCPUs (AMD EPYC), summing to 24 s.", "BoltzTraP2, band interpolation and Boltzmann transport (10 atoms, 6 bands, 4,550 irreducible k-points): 56 s on 32 vCPUs (AMD EPYC).", "Together these used 2.2 vCPU-hours."]}}